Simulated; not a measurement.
{"formula": "Ti5Nb", "space_group": "Cmmm", "property": "electric field gradients and quadrupole couplings", "method": {"name": "r²SCAN", "program": "dft", "known_error": "In our tests on 74 crystals, none a known magnet or with a U, 83 quadrupole couplings lay typically 10% from the measured ones, but small ones can be far off, and in four salts with nearly degenerate d orbitals Fe's Mössbauer splittings were mostly 1.6 to 3 times too large."}, "notes": ["The gradients are for atoms at rest. Vzz is the tensor's principal value of largest size. A coupling is the size of eQVzz/h, for the isotope's tabulated quadrupole moment Q (Stone, IAEA, INDC(NDS)-0833, 2021). A site's number counts its element's sites in the structure's order.", "The gradients are those of the magnetic state, whose order, uneven filling of the orbitals or slight distortion can give a site a gradient or an asymmetry that the structure's symmetry forbids. Where it makes a site's atoms differ, the largest is given. An NQR line leaves out the hyperfine field of that order, which would split it."], "caution": "Some of these results are doubtful; see the notes after them.", "values": {"sites": {"Ti1": {"Vzz_1e21_V_per_m2": -1.26, "asymmetry": 0.44, "isotope": "49Ti", "quadrupole_coupling_size_MHz": 7.52, "highest_NQR_line_MHz": 1.58}, "Ti2": {"Vzz_1e21_V_per_m2": -0.71, "asymmetry": 0.24, "isotope": "49Ti", "quadrupole_coupling_size_MHz": 4.24, "highest_NQR_line_MHz": 0.903}, "Ti3": {"Vzz_1e21_V_per_m2": 0.58, "asymmetry": 0.52, "isotope": "49Ti", "quadrupole_coupling_size_MHz": 3.48, "highest_NQR_line_MHz": 0.724}, "Nb": {"Vzz_1e21_V_per_m2": 2.67, "asymmetry": 0.78, "Vzz_axis": "along b", "isotope": "93Nb", "quadrupole_coupling_size_MHz": 20.7, "highest_NQR_line_MHz": 3.27}}}, "structure": {"cell": {"a": 4.631, "b": 13.7, "c": 3.349}, "sites": [["Ti", "2a", 0, 0, 0], ["Ti", "4i", 0, 0.3371, 0], ["Ti", "4j", 0, 0.169, 0.5], ["Nb", "2c", 0.5, 0, 0.5]], "relaxed_in": "r²SCAN", "starting_structure": "a calculated one from the Alexandria database"}, "ground_state": {"method": "r²SCAN", "program": "dft", "energy_above_hull_meV_per_atom": 70, "magnetic_order": "antiferromagnetic"}, "notes_on_the_results": {"notes": ["By Löwdin's projections, Nb's d orbitals hold 4.65 electrons, and dxy + dx²−y² − (dxz + dyz)/2 − dz² is −0.05, with z along the axis of Vzz. These counts move charge from anions to cations, so they compare only between sites with like neighbours, and to about 0.03 electron. A positive imbalance makes Vzz more positive, but uneven p orbitals, which aren't counted, often outweigh it.", "At Ti1, Ti2 and Ti3, a coarser mesh of k-points may change the gradient by up to a quarter, or by 0.04 × 10²¹ V/m² where it is small.", "The remaining notes are on the crystal's structure and ground state.", "Only some starts reach its moments, and DFT often gives such a metal moments that the real one lacks, so this one's may not be real.", "In its magnetic order, a distortion shifts atoms by up to 0.02 Å, which is averaged out in the structure that is given."]}, "run_times": {"this_property": ["r²SCAN single point with electric field gradients, 2 runs (12 atoms, spin-polarised): 64 s (432 k-points) and 1.7 min (960 k-points) on 16 vCPUs (Intel Xeon).", "r²SCAN single point (12 atoms, 480 k-points, spin-polarised): 86 s on 16 vCPUs (Intel Xeon).", "Together these used 68 vCPU-minutes."]}}